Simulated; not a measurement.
{"formula": "Ti6Ga2O", "space_group": "Fm-3m", "property": "surface energy and band edges", "of": {"face": "(1 1 1)", "terminations": ["O, with Ti3Ga at 1.20 Å beneath it as cut", "Ti3Ga, with Ti3Ga at 2.27 Å beneath it as cut"]}, "method": {"name": "r²SCAN on a slab, with HSE06 for the band edges that are marked so", "program": "dft", "known_error": "In our tests on ten faces, ionisation energies were on average 0.4 eV off in HSE06 and 0.8 in r²SCAN, and up to 1.1 and 1.7 too low (MgO), and seven faces' affinities 0.3 and 0.4 eV off on average, and up to 0.9 and 1.2; the surface energy is untested."}, "notes": ["The band edges given are the crystal's own.", "The surface stress is rough: in our test on one face of a metal, it went from 0.8 to 1.9 N/m with the mesh and the thickness.", "The cut breaks 21.2 Ti–Ga (2.86 Å), 21.2 Ti–Ti (2.97 Å) and 10.6 Ti–O (2.10 Å) bonds per nm², for the two new faces together.", "The slab's two sides differ, so its energy and stress are their means, and any pair of numbers is in the order of the terminations.", "The slab is bare and stoichiometric. A learned potential (PET-OMat) chose its cut and starting positions, from which r²SCAN relaxed it, with its middle held. A reconstruction may have been missed.", "The remaining notes are on the crystal's structure and ground state.", "In an intermetallic compound, boride, carbide or silicide of a transition metal, the gap in r²SCAN can be too wide as well as too narrow."], "caution": "Some of these results are doubtful; see the notes after them.", "structure": {"cell": {"a": 8.091}, "sites": [["Ti", "24e", 0.2597, 0, 0], ["Ga", "8c", 0.25, 0.25, 0.25], ["O", "4a", 0, 0, 0]], "relaxed_in": "r²SCAN", "starting_structure": "a calculated one from the Alexandria database", "slab": {"atoms": 45, "thickness_A": 23.4, "surface_cell": {"a": 5.72, "b": 5.72, "gamma": 120.0}}}, "values": {"mean_surface_energy_J_per_m2": 1.89, "ionisation_energy_eV": [4.6, 4.47], "electron_affinity_eV": [4.47, 4.34], "ionisation_energy_hse06_eV": [4.7, 4.67], "electron_affinity_hse06_eV": [4.39, 4.36], "work_function_eV": [4.43, 4.3], "mean_tensile_surface_stress_averaged_over_directions_N_per_m": 1.0, "outer_atoms_move_out_from_slab_middle_A": [{"O": -0.23}, {"Ti": -0.05, "Ga": 0.01}]}, "ground_state": {"method": "r²SCAN", "program": "dft", "energy_above_hull_meV_per_atom": 27, "magnetic_order": "none"}, "notes_on_the_results": {"notes": ["The slab has no gap, because its faces have states of their own or charge passes between them. Moments or a larger reconstruction could open a gap and lower the energy.", "HSE06 was run on a mesh that is coarse for a slab with no gap, so its band edges are less sure.", "Another cut of this face gives 1.89 J/m²."]}, "run_times": {"this_property": ["The learned potential PET-OMat, first guess at the structure, which DFT may not use (9 atoms): 11 s on 4 vCPUs (AMD EPYC).", "The learned potential PET-OMat, screening and relaxations of candidate slabs, 3 runs (at most 128 atoms): from 29 s (1 face) to 1.7 min (7 faces) on 16 vCPUs (Intel Xeon), summing to 2.7 min.", "r²SCAN single point, 12 runs: from 9 s (9 atoms, 200 k-points) to 14 min (45 atoms, 100 k-points, cell with vacuum) on 4 vCPUs, summing to 30 min.", "r²SCAN single point, 3 runs (cell with vacuum): from 57 s (45 atoms, 100 k-points) to 88 s (54 atoms, 70 k-points) on 16 vCPUs (AMD EPYC), summing to 3.5 min.", "r²SCAN single point (90 atoms, 60 k-points, cell with vacuum): 8 s on one H100 GPU.", "r²SCAN single point, 4 runs: from 96 s (27 atoms, 100 k-points, cell with vacuum) to 7.7 min (18 atoms, 840 k-points) on 4 vCPUs (Intel Xeon), summing to 15 min.", "r²SCAN single point, 2 runs (cell with vacuum): 31 s (36 atoms, 70 k-points) and 2.8 min (54 atoms, 60 k-points) on 16 vCPUs (AMD EPYC).", "r²SCAN relaxation in a fixed cell, 2 runs (cell with vacuum): 29 s (27 atoms, 16 k-points, 5 steps) and 3.0 min (36 atoms, 12 k-points, 6 steps) on 4 vCPUs.", "r²SCAN relaxation in a fixed cell, 3 runs (cell with vacuum): from 14 s (27 atoms, 49 k-points, 5 steps) to 1.8 min (54 atoms, 28 k-points, 4 steps) on 16 vCPUs, summing to 2.4 min.", "r²SCAN relaxation in a fixed cell (54 atoms, 12 k-points, cell with vacuum, 6 steps): 4 s on one H100 GPU.", "r²SCAN relaxation in a fixed cell, 4 runs (cell with vacuum): from 44 s (45 atoms, 49 k-points, 4 steps) to 3.2 min (90 atoms, 28 k-points, 2 steps) on 16 vCPUs, summing to 5.9 min.", "r²SCAN relaxation in a fixed cell, 2 runs (27 atoms, cell with vacuum, 5 steps): 40 s (16 k-points) and 66 s (49 k-points) on 4 vCPUs (Intel Xeon 6975P-C).", "HSE06 single point with band energies (9 atoms, 5×5×5 k-mesh, bands at 4 k-points): 15 s on 16 vCPUs (AMD EPYC).", "HSE06 single point (9 atoms, 5×5×5 k-mesh): 11 s on 16 vCPUs (AMD EPYC).", "HSE06 single point with band energies, 3 runs (9 atoms, 5×5×5 k-mesh): from 14 s (bands at 10 k-points) to 29 s (bands at 11 k-points) on 16 vCPUs, summing to 63 s.", "r²SCAN single point with band energies (9 atoms, 5×5×5 k-mesh, bands at 1 k-point): 3 s on 4 vCPUs (AMD EPYC 9R45).", "HSE06 single point, 4 runs (cell with vacuum): from 93 s (27 atoms, 16 k-points) to 4.7 min (54 atoms, 12 k-points) on 16 vCPUs, summing to 10 min.", "Together these used 11 vCPU-hours and 12 s of an H100.", "These runs were for 4 cuts of its faces together."]}}